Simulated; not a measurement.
{"property": "adsorption energy", "adsorbate": "SiMe3(NC4H8)", "adsorbate_name": "trimethyl(pyrrolidino)silane", "adsorbate_formula": "C7H17NSi", "surface": "W(110), with half a layer of O in threefold hollows (2×1)", "series": ["Adsorption of trimethylsilyl compounds, Me3SiX, on W(110), with half a layer of O in threefold hollows (2×1), changing the group X"], "definition": "The energy of the slab with one adsorbate, less those of the relaxed clean slab and the free adsorbate, so that a negative one means binding. It has no zero-point, thermal or spin–orbit term.", "method": "Plane-wave PAW DFT, with a dipole correction and Gaussian smearing of 0.2 eV, extrapolated to none. r²SCAN+rVV10 relaxed the slabs at a cutoff of 570 eV with a Γ-centred 3×3 mesh. rev-vdW-DF2 and vdW-DF2 each relaxed the lowest structure and its references again, with no search of its own (so a looser form may be lower in it) and with the slab scaled to its own lattice, at 510 eV (570 for vdW-DF2). The free adsorbate is in a box, at Γ with 0.01 eV of smearing, relaxed from a conformer that the learned potential OrbMol chose. The DFT code's cutoffs are the middle of a smooth edge, and its single points have its search for lower electronic states. The slab's runs have no spin.", "slab": "The slab was cut from the bulk crystal, with 4 atomic layers. The lowest 2 are held at the bulk's places. Its cell has 64 W and 8 O, and one adsorbate on one side, which is 0.88 per nm².", "search": "The learned potential PET-MAD with D3 and another learned potential proposed poses from 240 starts and 48 further moves. DFT took a few steps in 10 trials, and went on to relax 4. The search was for the whole molecule, and didn't look for its reactions, whose products may lie much lower. Starts were put in contact, so a barrier may lie between the gas and a structure here.", "known_errors": "This sort of face wasn't checked against measurements. On others r²SCAN+rVV10 mostly bound small adsorbates too strongly, with mean errors of 23% for atoms, radicals and CO on bare metals, 31% for other molecules there and 41% on bare conducting compounds. Against the RPA on its own structures, on Cu, Ru, Mo and TiN, r²SCAN+rVV10 bound molecules more strongly by 0.42 eV on average (44%, in 38 cases), and atoms and radicals by 0.45 eV (12%, in 17). rev-vdW-DF2 did so by 21% and 13%. In 70 random cases, two searches that were at least as thorough as this one differed by over 0.05 eV in five (by up to 1.2 eV, or about 50%), and in a sixth only one of them found a minimum with the molecule whole. So a lower structure is missed in a few per cent or more. In 25 cases, 1.3 to 2 times the area moved the energy by 0.02 eV on average (1%), and 0.19 at most. On ten metallic faces two more held layers moved CO's and O's energies by 0.06 eV on average (2%), and by 0.13 at most.", "notes": ["Relaxed again without the slab, the molecule ended 0.01 eV below its first form in r²SCAN+rVV10, and the energies count from that lower one, which needn't be the lower in the other functionals."], "adsorption_energy_eV": {"r²SCAN+rVV10": -1.05, "rev-vdW-DF2": -0.92, "vdW-DF2": -0.77}, "agreement": "The 3 functionals agree on the sign. They span 0.28 eV, or 27% of r²SCAN+rVV10's value.", "log10_of_the_desorption_rate_per_s": {"about": "Only an estimate, which takes the binding energy for the barrier. Its prefactor of 1e16 per second is assumed, and could be off by two or three powers of ten. Each 0.1 eV of error in the energy is about another, and r²SCAN+rVV10 mostly binds too strongly, so the true rate is probably higher, and may lie outside the range. A reaction may come first.", "150 °C": {"r²SCAN+rVV10": 3, "range_over_the_functionals": [3, 7]}, "300 °C": {"r²SCAN+rVV10": 7, "range_over_the_functionals": [7, 9]}}, "in_r²SCAN+rVV10": {"geometry": {"about": "A bond here is a distance within 0.4 Å of the sum of two covalent radii, or 0.3 Å with H.", "binding": "1 of its H is bonded to 1 W of the surface.", "bonds_to_the_surface": {"adsorbate H (which had bonds to 1 C) to surface W (which had 1 O among its neighbours)": {"ang": [2.15], "bond_index_ICOBI": [0.1]}}, "height_of_its_lowest_C_over_the_outermost_O_ang": 2.03, "its_most_changed_bonds_free_and_adsorbed_ang": {"C–H": [[1.098, 1.187], [1.097, 1.09], [1.103, 1.096], [1.093, 1.096]], "C–N": [[1.47, 1.407], [1.464, 1.472]], "Si–N": [[1.724, 1.749]]}, "largest_move_in_the_slab_but_for_H_ang": {"O": 0.06}, "shortest_distance_to_its_periodic_images_ang": 4.01}, "parts_of_the_energy_eV": {"straining_the_slab": 0.05, "straining_the_adsorbate": 0.21, "between_its_periodic_images_without_the_slab": -0.01, "joining_the_two_in_those_shapes": -1.3}, "rVV10's_term_within_the_whole_eV": -0.7, "bader_charges_e": {"net_on_the_adsorbate's_atoms": 0.14, "at_its_closest_bonds_before_and_after": {"adsorbate H (which had bonds to 1 C)": [-0.03, -0.12], "surface W (which had 1 O among its neighbours)": [0.38, 0.42]}}, "dipole_of_the_free_adsorbate_debye": 0.63, "work_function_clean_and_covered_eV": [5.13, 4.2], "d_band_centre_of_the_clean_site_from_the_fermi_level_eV": {"W": -0.18}, "other_relaxed_structures": [{"binding": "Its H is near enough to the surface's W for a long or partial bond.", "closest_bonds": ["adsorbate H (which had bonds to 1 C) to surface W (which had 1 O among its neighbours), 2.27 Å"], "energy_from_the_same_zero_eV": -1.01}, {"binding": "1 of its H is bonded to 1 W of the surface.", "closest_bonds": ["adsorbate H (which had bonds to 1 C) to surface W (which had 1 O among its neighbours), 2.19 Å"], "energy_from_the_same_zero_eV": -1.0}], "structure": {"about": "In Å, from the slab's nearest atom, with z along the outward normal.", "cell_ang": [[10.951, 0.0, 0.0], [-3.65, 10.325, 0.0], [0.0, 0.0, 32.0]], "adsorbate": ["Si -1.42 -2.52 4.53", "C -3.07 -3.34 4.26", "H -3.30 -3.42 3.19", "H -3.08 -4.35 4.68", "H -3.87 -2.77 4.74", "C -0.01 -3.43 3.71", "H -0.09 -3.39 2.62", "H 0.97 -3.03 3.99", "H -0.03 -4.49 3.99", "C -1.10 -2.41 6.37", "H -1.08 -3.40 6.82", "H -0.14 -1.93 6.57", "H -1.88 -1.83 6.88", "C -2.02 1.43 3.88", "C -0.52 1.22 3.69", "C -0.46 -0.21 3.18", "N -1.48 -0.91 3.86", "C -2.57 0.02 4.19", "H -2.25 2.14 4.67", "H -2.46 1.80 2.96", "H -0.05 1.94 3.02", "H 0.01 1.25 4.65", "H -0.72 -0.15 2.02", "H 0.51 -0.70 3.20", "H -2.85 -0.09 5.24", "H -3.46 -0.20 3.58"], "nearest_atoms_of_the_slab": ["W 0.00 0.00 0.00", "O 0.54 3.42 1.14", "O -2.19 -4.33 1.14", "O -4.03 0.84 1.15", "O 1.50 0.86 1.16", "O -3.10 -1.74 1.15", "W -2.63 -0.09 0.00", "O 2.36 -1.74 1.16", "W 0.92 -2.57 -0.05", "W -1.71 -2.67 -0.01", "W -3.52 2.49 0.00", "W -0.90 2.61 -0.06", "W -0.78 -5.26 0.00", "O -4.94 3.42 1.15", "W -4.56 -2.56 -0.05", "W 1.95 2.49 0.00", "W -3.64 -5.14 -0.05", "W 1.84 -5.14 -0.05", "O 3.27 -4.32 1.15"]}}, "as_the_other_functionals_relaxed_it": {"rev-vdW-DF2": {"lattice_longer_by_percent": 0.3, "bond_from_its_H_to_W_ang": 2.19}, "vdW-DF2": {"lattice_longer_by_percent": 2.7, "binding": "Its H is near enough to the surface's W for a long or partial bond.", "distance_from_its_H_to_W_ang": 2.46}}, "orbital_levels_from_the_vacuum_eV": {"about": "An empty level within 1.2 eV of the vacuum is left out.", "r²SCAN+rVV10": {"free_adsorbate": {"highest_filled": -4.74}}}, "runs_below": "They are those on the slab with its adsorbate, and any that ran out of memory. The references' had like inputs, and are left out with their warnings. The first steps were stopped after six on purpose, which the DFT code can call a failure.", "run_times": ["run in the DFT code that needed more memory, 11 runs: 47 to 647 s each on 8 vCPUs (AMD EPYC, Intel Xeon).", "relaxations with a learned potential, and not DFT (98 atoms): 44 s on one shared H100.", "search for poses with the learned potential PET-MAD-S 1.6.0 and D3 (98 atoms): 1,446 s on 16 vCPUs (AMD EPYC).", "r²SCAN+rVV10 first steps from several poses in the DFT code, 3 runs (98 atoms): 924 to 2,569 s each on 16 vCPUs (AMD EPYC, Intel Xeon).", "r²SCAN+rVV10 relaxation, 4 runs (98 atoms): 541 to 2,362 s each on 16 vCPUs (AMD EPYC, Intel Xeon).", "r²SCAN+rVV10 single point, 4 runs (98 atoms): 248 to 501 s each on 16 vCPUs (AMD EPYC, Intel Xeon).", "rev-vdW-DF2 relaxation (98 atoms): 993 s on 8 vCPUs (AMD EPYC).", "rev-vdW-DF2 single point (98 atoms): 177 s on 16 vCPUs (Intel Xeon).", "vdW-DF2 relaxation (98 atoms): 801 s on 16 vCPUs (AMD EPYC).", "vdW-DF2 single point (98 atoms): 82 s on 16 vCPUs (AMD EPYC)."]}